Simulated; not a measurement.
{"formula": "CaSc4S6", "space_group": "Cmcm", "property": "band gap", "method": {"name": "HSE06, without phonons or spin–orbit coupling", "program": "dft", "known_error": "In our tests HSE06 closed several narrow gaps, of up to 0.3 eV, and an optical one of 0.75 eV. A zero can also be false where the real crystal has a lower symmetry."}, "notes": ["The calculation keeps the crystal's symmetry, so it could miss a gap that needs orbitals or charges to order, or atoms to pair."], "values": {"band_gap_eV": 0.0}, "structure": {"cell": {"a": 3.705, "b": 12.192, "c": 19.153}, "sites": [["Ca", "4c", 0, 0.1561, 0.25], ["Sc", "8f", 0, 0.0946, 0.629], ["Sc", "8f", 0, 0.3631, 0.5407], ["S", "4a", 0, 0, 0], ["S", "4c", 0, 0.8242, 0.25], ["S", "8f", 0, 0.2715, 0.0836], ["S", "8f", 0, 0.4569, 0.6597]], "relaxed_in": "r²SCAN", "starting_structure": "a calculated one from the Alexandria database"}, "ground_state": {"method": "r²SCAN", "program": "dft", "energy_above_hull_meV_per_atom": 36, "band_gap_eV": 0.0, "magnetic_order": "none"}, "run_times": {"this_property": ["HSE06 single point with band energies (22 atoms, 54 k-points, bands at 7 k-points): 49 s on 32 vCPUs (AMD EPYC)."]}}